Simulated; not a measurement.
{"formula": "Pb", "space_group": "Fm-3m", "property": "relaxed structure and ground state", "method": {"name": "rVV10", "program": "VASP 6.6.1", "in_general": "The crystal is relaxed with density functional theory in VASP, a plane-wave PAW code, using rVV10, a nonlocal van der Waals functional, with spin. DFT starts from a learned potential's guess (PET-MAD or PET-OMat) where that lies near the starting structure, and from the starting structure too where the guess goes far. A few collinear magnetic orders are tried wherever a moment survives, and the relaxation keeps the starting symmetry unless such an order lowers it. All this is at 0 K, for perfectly ordered crystals, without zero-point energy, spin–orbit coupling or a Hubbard U. VASP gives the energies, forces and stresses, and our own optimiser moves the atoms and the cell, with the stress corrected for the finite cutoff."}, "values": {"volume_Å3_per_atom": 32.56, "density_g_per_cm3": 10.57, "formation_energy_eV_per_atom": 0.0, "band_gap_eV": 0.0, "magnetic_order": "none"}, "structure": {"cell": {"a": 5.069}, "sites": [["Pb", "4a", 0, 0, 0]], "relaxed_in": "rVV10", "starting_structure": "a measured one from the Crystallography Open Database", "before_relaxation": {"space_group": "Fm-3m", "cell": {"a": 4.95}, "sites": [["Pb", "4a", 0, 0, 0]]}}, "measured": ["Measured at an unlisted temperature: a = 4.950 Å (Bouad et al., Journal of Solid State Chemistry 173, 189, 2003; COD 1531228). The relaxed volume is 7.4% larger."], "notes_on_the_results": {"notes": ["Relaxed Pb: space group Fm-3m, 1 atom in the primitive cell, 32.56 Å³ per atom, 10.57 g/cm³", "Neighbours: Pb has 12 Pb at 3.58 Å [cuboctahedron].", "Formation energy: 0.000 eV per atom, from fcc Pb (space group Fm-3m).", "Magnetism: no moments survive from a start with parallel spins.", "Band gap (rVV10): none, so it is a metal. The density of states at the Fermi level, averaged over about 0.1 eV, is 0.52 per eV per atom."]}, "run_times": {"this_calculation": ["VASP, rVV10 single point (1 atom, 5×5×5 k-mesh, spin-polarised, light settings): 9 s on 16 vCPUs (AMD EPYC).", "The learned potential PET-OMat, finite-difference Hessian to precondition DFT's relaxation, 2 runs (1 atom): 9 to 10 s each on 4 vCPUs (AMD EPYC).", "VASP, rVV10 relaxation, 2 runs (1 atom, 3 steps): 29 s (11×11×11 k-mesh) and 45 s (15×15×15 k-mesh) on 16 vCPUs (AMD EPYC).", "VASP, rVV10 single point with band energies (1 atom, 11×11×11 k-mesh, bands at 132 k-points): 21 s on 16 vCPUs (AMD EPYC).", "Together these used 29 vCPU-minutes."]}}